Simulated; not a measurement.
{"formula": "Ba2TiOF6", "space_group": "Cc", "property": "surface energy and band edges", "of": {"face": "(2 0 -1)", "terminations": ["F (out of OF), with F (out of BaF) at 1.08 Å, TiF at 1.45 Å, Ba at 2.44 Å, F at 2.53 Å, OF at 2.74 Å and BaF at 3.84 Å beneath it as cut", "F, with F at 0.26 Å, Ba (out of BaF) at 0.92 Å, O (out of OF) at 2.03 Å and F at 2.21 Å beneath it as cut"]}, "method": {"name": "r²SCAN on a slab", "program": "dft"}, "notes": ["The cut isn't flat, but goes round some atoms.", "The cut breaks 23.5 Ba–F (2.65 to 3.05 Å), 1.8 Ba–O (3.21 Å) and 1.8 Ti–O (2.07 Å) bonds per nm², for the two new faces together.", "The slab's two sides differ, so its energy and stress are their means, and any pair of numbers is in the order of the terminations.", "The slab is bare and stoichiometric. A learned potential (PET-OMat) chose its cut.", "The remaining notes are on the crystal's structure and ground state.", "In a wide-gap oxide of Ti, V, Nb, Ta, Mo or W, the gap in r²SCAN is typically 0 to 15% below the measured edge of absorption, by our tests."], "caution": "Some of these results are doubtful; see the notes after them.", "values": {"mean_surface_energy_J_per_m2": null, "ionisation_energy_eV": null, "electron_affinity_eV": null}, "structure": {"cell": {"a": 11.411, "b": 9.306, "c": 7.224, "beta": 126.73}, "sites": [["Ba", "4a", 0, 0.1203, 0], ["Ba", "4a", 0.2027, 0.3265, 0.655], ["Ti", "4a", 0.3767, 0.0063, 0.569], ["O", "4a", 0.3723, 0.0632, 0.7934], ["F", "4a", 0.0018, 0.1456, 0.3719], ["F", "4a", 0.0584, 0.4053, 0.1771], ["F", "4a", 0.1872, 0.0863, 0.8903], ["F", "4a", 0.2814, 0.1823, 0.3906], ["F", "4a", 0.3165, 0.4585, 0.0477], ["F", "4a", 0.4769, 0.1687, 0.209]], "relaxed_in": "r²SCAN", "starting_structure": "a measured one from the Crystallography Open Database", "slab": {"atoms": 60, "thickness_A": 16.6, "surface_cell": {"a": 7.56, "b": 7.56, "gamma": 104.0}}}, "ground_state": {"method": "r²SCAN", "program": "dft", "energy_above_hull_meV_per_atom": 7, "magnetic_order": "none"}, "notes_on_the_results": {"notes": ["As cut, the slab has an electric field inside, from a polar cut or from charge that passes between its sides, and it wasn't relaxed. Another termination of this face needn't have one. Such a field tilts a slab's levels, and makes its energy depend on its thickness. So its figures are unreliable, and none is given as a value."], "on_the_method": {"known_error": "None applies, since it gives no value."}}, "run_times": {"this_property": ["The learned potential PET-OMat, first guess at the structure, which DFT may not use (20 atoms): 8 s on 4 vCPUs (Intel Xeon).", "The learned potential PET-OMat, screening and relaxations of candidate slabs, 5 runs (at most 128 atoms): from 2.1 min (1 face) to 13 min (12 faces) on 16 vCPUs, summing to 24 min.", "r²SCAN relaxation in a fixed cell, 2 runs (6 k-points, cell with vacuum, 9 steps): 47 s (60 atoms) and 1.7 min (100 atoms) on 16 vCPUs (AMD EPYC).", "r²SCAN single point, 15 runs: from 20 s (40 atoms, 30 k-points) to 7.0 min (60 atoms, 64 k-points, cell with vacuum) on 16 vCPUs (AMD EPYC), summing to 27 min.", "r²SCAN single point, 5 runs (20 atoms): from 19 s to 34 s (both of those: 45 k-points) on 4 vCPUs (AMD EPYC), summing to 2.1 min.", "r²SCAN single point with band energies (100 atoms, 9 k-points, bands at 17 k-points, cell with vacuum): 3.0 min on 16 vCPUs (AMD EPYC).", "r²SCAN single point with band energies, 2 runs (20 atoms, bands at 1 k-point): 14 s (3×3×3 k-mesh) and 16 s (18 k-points) on 4 vCPUs (AMD EPYC).", "HSE06 single point with band energies (20 atoms, 18 k-points, bands at 2 k-points): 30 s on 16 vCPUs (AMD EPYC).", "HSE06 single point (60 atoms, 4 k-points, cell with vacuum): 21 min on 16 vCPUs (AMD EPYC).", "Together these used 21 vCPU-hours.", "These runs were for 7 cuts of its faces together."]}}